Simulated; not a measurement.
{"formula": "Rb2LiGdBr6", "space_group": "Fm-3m", "property": "refractive index and optical absorption", "method": {"name": "r²SCAN+rVV10 by independent particles, moved to HSE06's gap, without excitons, local fields, phonons or spin–orbit coupling", "program": "dft", "known_error": "We have no test on magnets, and in our tests on 54 other crystals with direct gaps over 1.2 eV, it missed the refractive index measured below the gap by 3% on average."}, "notes": ["In a magnet one shift for all transitions is crude, and those within an ion's own shell, which colour many such crystals, are missing. r²SCAN+rVV10 misplaces the f levels of Gd, so the transitions from or to them are unreliable.", "The onsets rest on HSE06's gap, which is too narrow in such halides, and leave out excitons, which lower a real edge and so take back part of that error. In our tests on five, that gap lay from 1.5 eV under the measured edge of absorption to 0.3 above it.", "The remaining notes are on the crystal's structure and ground state.", "The gap of a halide in r²SCAN+rVV10 is typically 25 to 35% too narrow, by our tests.", "r²SCAN+rVV10 can choose the wrong magnetic order, or give one to a crystal that really has none."], "caution": "The crystal's structure or ground state is in some doubt; see the notes after the results.", "structure": {"cell": {"a": 10.906}, "sites": [["Rb", "8c", 0.25, 0.25, 0.25], ["Li", "4a", 0, 0, 0], ["Gd", "4b", 0.5, 0.5, 0.5], ["Br", "24e", 0.2446, 0, 0]], "relaxed_in": "r²SCAN+rVV10", "starting_structure": "a calculated one from the Open Quantum Materials Database"}, "values": {"refractive_index_at_long_wavelengths": 1.73, "electronic_permittivity": 3.01, "refractive_index_at_589_nm": 1.76, "abbe_number": 39, "onset_of_direct_absorption_at_1_per_μm_eV": 5.16, "onset_above_band_gap_eV": 0.08, "onset_of_direct_absorption_at_10_per_μm_eV": 6.31, "direct_absorption_at_589_nm_per_μm": 0, "efficiency_of_an_ideal_solar_cell_0.5_μm_thick_by_direct_absorption_percent": 0.0}, "ground_state": {"method": "r²SCAN+rVV10", "program": "dft", "energy_above_hull_meV_per_atom": 24, "magnetic_order": "ferromagnetic", "kind_of_order_is_decided_in_this_method": false}, "notes_on_the_results": {"notes": ["Every transition is moved up by 1.62 eV, which makes the least direct gap 5.09 eV, as in HSE06. That is also its band gap.", "The transition across r²SCAN+rVV10's least direct gap, at Γ, is forbidden or nearly so: its Kane energy 2|p|²/m is under 0.01 eV. The first transition at that point whose mean Kane energy is 1 eV or more lies 1.15 eV higher.", "Up to 12 eV, the mean ε₂, smoothed by 0.1 eV, has peaks of 2.6 at 6.6 eV, 3.2 at 7.4 eV, 5.2 at 9.9 eV and 3.4 at 11.2 eV.", "The remaining notes are on the crystal's structure and ground state.", "The magnetic order is undecided, since the lowest states are too close to rank with confidence. The spins lie 7.7 Å or more apart and hardly couple, so they would be paramagnetic at all but the lowest temperatures."]}, "run_times": {"this_property": ["HSE06 single point with band energies (10 atoms, 16 k-points, bands at 2 k-points, spin-polarised): 10 s on 16 vCPUs (AMD EPYC).", "r²SCAN+rVV10 single point with independent-particle optics (10 atoms, 128 k-points, 113 bands, k·p interpolation between the k-points, spin-polarised): 92 s on 4 vCPUs (Intel Xeon).", "r²SCAN+rVV10 single point with independent-particle optics (10 atoms, 128 k-points, 1 k-point for the optics, 36 empty bands, spin-polarised): 93 s on 4 vCPUs (Intel Xeon).", "Together these used 15 vCPU-minutes."]}}